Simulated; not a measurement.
{"formula": "Li3BN2", "space_group": "P2_1/c", "property": "Bader charges", "method": {"name": "r²SCAN, with Bader's analysis of the density", "program": "our DFT code", "known_error": "In our tests on over 100 crystals, our DFT code's and VASP's mean charges of an element differed by 0.01 e in the median, and by about 0.3 e at most, in perchlorates, where our DFT code's match a calculation with all the electrons."}, "notes": ["A Bader charge is not an oxidation state: in a salt it's usually smaller, and in an alloy it also counts how the atoms share the space.", "Our own script averages the atoms' charges, and gives any maximum of the density on a bond between two like atoms of a non-metal or metalloid to those atoms.", "The remaining notes are on the crystal's structure and ground state.", "The gap in r²SCAN is typically 20 to 30% too narrow, by our tests."], "values": {"mean_charges_e": {"Li": 0.88, "B": 2.09, "N": -2.36}, "mean_basin_volumes_Å3": {"Li": 3.2, "B": 3.3, "N": 21.4}}, "structure": {"cell": {"a": 5.105, "b": 7.039, "c": 6.722, "beta": 112.85}, "sites": [["Li", "4e", 0.2428, 0.2078, 0.3136], ["Li", "4e", 0.2487, 0.5126, 0.1247], ["Li", "4e", 0.2503, 0.5167, 0.5012], ["B", "4e", 0.2851, 0.6803, 0.8239], ["N", "4e", 0.0652, 0.5618, 0.7813], ["N", "4e", 0.4938, 0.2032, 0.1338]], "relaxed_in": "r²SCAN", "starting_structure": "a calculated one from the Materials Project"}, "ground_state": {"method": "r²SCAN", "program": "our DFT code", "energy_above_hull_meV_per_atom": 0, "magnetic_order": "none"}, "run_times": {"this_property": ["Our DFT code, r²SCAN single point with Bader charges (24 atoms, 162 k-points): 8 s on 16 vCPUs (AMD EPYC)."]}}